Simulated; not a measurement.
{"formula": "NaAg2Br2Cl", "space_group": "Cmc2_1", "property": "spin–orbit splittings at the band edges", "method": {"name": "r²SCAN with spin–orbit coupling", "program": "dft", "known_error": "In our tests on 11 semiconductors with no atom heavier than tellurium, r²SCAN's split-off energies were typically 5% under the measured ones (in Carrier and Wei, arXiv:cond-mat/0403409), while its gaps are usually too narrow, and its spin splittings have had only one test against measurement (Sakano et al., arXiv:1205.3005)."}, "notes": ["The bands, and so the gap, were made self-consistent with spin–orbit coupling, with no atom moved.", "Coordinates of k are in the reciprocal axes of the conventional cell.", "The remaining notes are on the crystal's structure and ground state.", "r²SCAN+rVV10 puts Cu's and Ag's filled d levels too high, so such a compound's gap is typically 1 to 2 eV too narrow, and can close."], "values": {"r²SCAN_gap_without_the_coupling_eV": 2.38, "r²SCAN_gap_with_the_coupling_eV": 2.34, "valence_top_at": "near k = (0, 0.08, 0)", "conduction_bottom_at": "Γ", "valence_split_off_energy_eV": 0.076, "valence_spin_splitting_meV": 20, "valence_spin_splitting_coefficient_α_eV_Å": 0.23, "conduction_spin_splitting_meV": 0, "conduction_spin_splitting_coefficient_α_eV_Å": "under 0.05"}, "structure": {"cell": {"a": 12.915, "b": 7.755, "c": 7.075}, "sites": [["Na", "4a", 0, 0.1629, 0], ["Ag", "8b", 0.1641, 0.3246, 0.4705], ["Br", "8b", 0.1681, 0.3475, 0.8517], ["Cl", "4a", 0, 0.1575, 0.3726]], "relaxed_in": "r²SCAN+rVV10", "starting_structure": "a calculated one from the Alexandria database"}, "ground_state": {"method": "r²SCAN+rVV10", "program": "dft", "energy_above_hull_meV_per_atom": 116, "magnetic_order": "none"}, "notes_on_the_results": {"notes": ["Without the coupling, the valence edge at Γ has three levels within 20 meV. With it, the second pair of levels there lies 8.3 meV lower than the first, and the third 81 meV lower. That fits one threefold level which the crystal field has split, with a split-off energy of 76 meV, though the levels' orbitals weren't examined.", "Without the coupling, the conduction edge isn't a threefold level that lies clear of the other bands, so it gets no split-off energy.", "Spins at the valence edge: the band's two branches lie 20 meV apart. The edge lies 0.068 Å⁻¹ from Γ, where time reversal makes them meet, and 4.2 meV higher than the band there. Near Γ they part by 2αk, with a linear coefficient α of 0.23 eV Å along [1 0 0], 0.16 along [0 1 0], and next to nothing at right angles to both. The spins keep mostly to one axis, along [0 1 0]. Their component along it makes up 97% of their squared length, with each direction of k weighted by its splitting squared. But the spin–orbit field that splits the branches keeps less to one axis than the spins do, since they follow it more fully along some axes than along others. The field's share, which is the largest α² over the sum of α² along α's three principal axes, is 66%, and counts as the overall share. Rashba's pattern makes up 66% of the spins' squared length, with the same weights.", "Spins at the conduction edge: the band's two branches lie within 1 meV of each other. Near Γ they have no splitting that is linear in k, or one with a coefficient under 0.05 eV Å. The fit gives about 0.013, which is too small to be resolved here."]}, "run_times": {"this_property": ["r²SCAN single point, 2 runs (12 atoms): 11 s (36 k-points) and 39 s (120 k-points) on 4 vCPUs (Intel Xeon).", "r²SCAN single point with band energies (12 atoms, 36 k-points, bands at 51 k-points): 9 s on 16 vCPUs (Intel Xeon).", "r²SCAN single point with band energies (12 atoms, 36 k-points, bands at 4 k-points): 9 s on 4 vCPUs (Intel Xeon).", "r²SCAN+SOC single point with band energies (12 atoms, 36 k-points, with a search for the band edges over many further k-points): 91 s on 16 vCPUs (Intel Xeon).", "Together these used 31 vCPU-minutes."]}}